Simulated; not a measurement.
{"formula": "KMgP3O9", "space_group": "P-6c2", "property": "point defect", "of": {"defect": "interstitial K"}, "method": {"name": "DD-RSH-CAM supercell at one k-point, with the atoms held where r²SCAN left them after a search in PBEsol, and corrected for its size", "program": "VASP 6.6.1, with our DFT code for the band gap and the permittivities, and pydefect 0.10.1 for the correction"}, "notes": ["Charges from +1 to −1 were calculated, in a supercell of 84 atoms whose images lie 9.8 Å apart. There, at one mean-value k-point, away from Γ, VASP relaxed six defect structures with PBEsol, and then, with r²SCAN, the best at each charge that the defect held. A relaxation stops, often at its first step in the second functional, once it is predicted to gain under 4 meV more in the first or 8 meV in the second, and that gain is counted. One that runs out of steps may have up to 50 meV left. The size correction (after Kumagai and Oba) uses a static permittivity of 4.9 to 5.3 by axis.", "Only its likeliest places were calculated, so a lower one may have been missed. Only the nearest neighbours are listed, so longer bonds may be left out.", "In our tests on nine oxides of Zn, Cd or main-group metals, DD-RSH-CAM's gap was always wider than the measured one, by 0.7 eV on average. So this gap may be too wide, and levels may lie nearer one edge or both than is given.", "The remaining notes are on the crystal's structure and ground state.", "A real form can lie above another if it is made at high pressure or temperature. DFT can also misrank two forms, as r²SCAN puts rutile above anatase, and hcp Co above bcc.", "The gap in r²SCAN is typically 20 to 30% too narrow, by our tests."], "caution": "Some of these results are doubtful; see the notes after them.", "structure": {"cell": {"a": 6.623, "c": 9.822}, "sites": [["K", "2a", 0, 0, 0], ["Mg", "2c", "1/3", "2/3", 0], ["P", "6k", 0.4416, 0.049, 0.25], ["O", "6k", 0.4275, 0.2839, 0.25], ["O", "12l", 0.0741, 0.4115, 0.12]], "relaxed_in": "r²SCAN", "starting_structure": "a measured one from the Crystallography Open Database"}, "values": {"host_band_gap_eV": 10.13, "stable_charges": [1, 0], "further_charges_may_be_stable": true, "transition_levels": [{"charges": "+1/0", "above_valence_band_eV": 8.43, "below_conduction_band_eV": 1.7}]}, "ground_state": {"method": "r²SCAN", "program": "our DFT code", "energy_above_hull_meV_per_atom": 6, "magnetic_order": "none"}, "notes_on_the_results": {"notes": ["VASP then ran DD-RSH-CAM on two of the defect's structures and on the perfect cell, with the atoms held. Those are the states that were stable in r²SCAN or might become so, and the hybrid hasn't tested any other charge. The valence-band top is the perfect cell's highest level, moved by r²SCAN's step from its k-point to the true top, and the gap of 10.1 eV is DD-RSH-CAM's by our DFT code. DD-RSH-CAM's share of exact exchange falls from 100% at short range to 43% at long range, which is the inverse of the crystal's electronic permittivity, and is half way between at 0.3 Å.", "As the Fermi level rises through the gap, the defect's charge goes from +1 to 0. (+1/0) lies 8.43 eV above the valence-band top and 1.70 eV below the conduction-band bottom. No negative state was found to be stable in the gap (but no starting structure put a second electron into the first one's distortion).", "Counting from the valence-band top, the study from r²SCAN's energies, in HSE06's gap of 7.0 eV, has (+1/0) at 4.62 eV. That puts (+1/0) 2.40 eV below HSE06's conduction-band bottom. That study's energy at a charge of 0 isn't plain r²SCAN's, whose self-interaction tends to spread a carrier. The trapped electron's energy is taken from its orbital, as calculated in the same structure without that carrier. Not all of that study's levels are settled.", "At a charge of +1, it has 12 O at 2.67 to 3.04 Å and 6 P at 3.12 Å. At a charge of 0, with one unpaired electron and 62% of the atoms' spin on one P and one O, it has 12 O at 2.68 to 3.14 Å and 6 P at 3.04 to 3.21 Å.", "At a charge of 0, DD-RSH-CAM leaves a force of 1.5 eV/Å, net of any in the perfect cell, on an atom, so that state might gain up to some tenths of an eV by relaxing. With self-interaction taken out, the study in r²SCAN traps an electron 2.40 eV from the conduction-band bottom, at a charge of 0. Methods can differ by half an eV or more on such a carrier, even on one structure.", "The remaining notes are on the crystal's structure and ground state.", "The crystal lies 6 meV per atom above another structure of this formula, one from our own calculations in space group R3."], "on_the_method": {"known_error": "This sort of defect wasn't checked systematically, but donors' levels deeper than 0.1 eV were 0.4 eV from measured ones on average, and anion vacancies' 0.2 eV."}}, "run_times": {"this_property": ["Our DFT code, r²SCAN DFPT permittivity and Born charges with their ground state (28 atoms, 48 k-points, further k-points of its own for the field's response): 17 s on 16 vCPUs (AMD EPYC).", "Our DFT code, RPA@r²SCAN dielectric matrix at one q-point with its ground state (28 atoms, 4 k-points, 1,556 empty bands, 150 eV screening cutoff): 70 s on 16 vCPUs (Intel Xeon).", "Our DFT code, DD-RSH-CAM single point (28 atoms, 18 k-points): 42 s on 16 vCPUs (AMD EPYC).", "Our DFT code, DD-RSH-CAM's screened stand-in single point with band energies (28 atoms, 18 k-points, bands at 1 k-point): 60 s on 16 vCPUs (AMD EPYC).", "Our DFT code, r²SCAN single point (28 atoms, 48 k-points): 18 s on 4 vCPUs (AMD EPYC).", "Our DFT code, HSE06 single point with band energies (28 atoms, 18 k-points, bands at 1 k-point): 48 s on 16 vCPUs (AMD EPYC).", "Our DFT code, r²SCAN single point with band energies (28 atoms, 75 k-points, bands at 4 k-points): 18 s on 4 vCPUs (AMD EPYC).", "Our DFT code, r²SCAN DFPT Γ-point phonons, permittivity and Born charges with their ground state (28 atoms, 48 k-points, further k-points of its own for the field's response): 70 s on 16 vCPUs (AMD EPYC).", "pydefect, finite-size charge corrections, 13 runs: 2 to 6 s each on 4 vCPUs, summing to 34 s.", "Its runs, timed or not, include those on the perfect crystal, and the semilocal search for the defect's structures."]}}